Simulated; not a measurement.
{"material": "amorphous As₂₂Se₄₉S₂₉", "nominal_atomic_percent": {"As": 22.0, "S": 29.0, "Se": 49.0}, "how_its_cells_were_made": "A learned potential (a NEP) cooled 6 melts of about 100 atoms (starting temperature 1200 K) at 0.7 K/ps, under 0.3 GPa, and another, PET-MAD, annealed them. VASP, in r²SCAN+rVV10 without spin, then relaxed each glass's atoms and volume at 0 K. The melts were cooled under a load, which was chosen to bring six trial glasses near their measured densities. So fast a quench leaves more disorder than a real glass has, and the composition may really crystallise or unmix.", "cell": "Number 6 of 6. One cell's values scatter about the glass's.", "atoms_in_the_cell": {"As": 22, "S": 29, "Se": 49}, "structure": {"method": "A learned potential's quench, last relaxed in r²SCAN+rVV10 by our DFT code.", "cubic_cell_side_angstrom": 14.316, "positions_angstrom": {"As": [[5.92, 11.9, 1.82], [7.51, 7.18, 7.49], [11.82, 0.03, 8.38], [5.52, 7.69, 1.65], [3.91, 6.73, 7.3], [2.72, 12.2, 2.66], [9.45, 14.02, 3.26], [0.89, 0.71, 8.83], [1.74, 0.56, 4.56], [12.2, 8.12, 3.09], [12.07, 4.22, 11.52], [4.53, 2.96, 11.78], [12.64, 7.1, 13.8], [11.41, 1.88, 4.41], [2.24, 9.09, 11.04], [1.05, 4.64, 13.02], [1.55, 0.16, 12.31], [6.43, 4.02, 6.75], [7.74, 7.09, 13.58], [3.77, 5.96, 11.01], [8.48, 5.24, 10.8], [6.62, 14.08, 12.45]], "S": [[8.3, 0.4, 1.4], [8.2, 5.35, 6.31], [12.64, 13.55, 2.84], [5.94, 8.41, 13.87], [4.76, 11.95, 7.6], [10.05, 1.31, 7.66], [1.91, 8.6, 4.91], [7.62, 1.88, 4.78], [5.31, 4.83, 4.89], [8.03, 12.52, 4.21], [10.19, 3.5, 3.23], [7.79, 7.35, 11.34], [11.41, 4.34, 9.34], [4.67, 11.71, 3.7], [12.7, 8.18, 5.34], [12.92, 10.71, 9.45], [4.45, 12.03, 0.3], [11.57, 4.25, 1.99], [5.19, 12.99, 11.11], [6.07, 4.34, 12.85], [10.32, 9.34, 3.4], [3.3, 1.05, 6.18], [10.74, 0.31, 11.86], [1.75, 1.74, 10.65], [5.26, 5.21, 8.33], [3.3, 10.58, 7.84], [12.82, 1.27, 2.7], [13.18, 1.77, 8.91], [10.92, 12.99, 1.83]], "Se": [[2.06, 7.56, 2.87], [9.49, 8.61, 0.04], [13.04, 6.44, 11.55], [7.66, 1.44, 11.03], [6.86, 9.15, 3.11], [14.22, 5.61, 0.59], [9.99, 4.57, 12.64], [6.69, 11.19, 8.42], [12.66, 3.76, 5.38], [9.16, 8.72, 6.59], [6.48, 4.08, 2.03], [10.15, 10.97, 12.08], [4.7, 1.07, 13.18], [9.2, 12.39, 6.09], [14.07, 10.75, 7.55], [3.26, 5.09, 5.55], [9.55, 9.72, 8.71], [10.17, 6.14, 9.34], [1.98, 2.35, 7.36], [3.0, 0.3, 2.48], [2.32, 11.14, 9.79], [1.05, 7.91, 9.27], [2.07, 2.96, 0.16], [12.22, 13.68, 13.06], [0.33, 1.44, 13.97], [4.41, 8.19, 10.5], [0.35, 7.23, 5.61], [5.8, 2.19, 9.88], [9.5, 12.79, 10.93], [12.71, 10.5, 0.48], [3.41, 8.92, 1.6], [1.55, 12.51, 4.81], [14.04, 13.04, 11.64], [13.01, 13.92, 6.3], [13.45, 10.15, 2.67], [5.63, 8.0, 6.21], [1.74, 5.68, 9.63], [8.54, 13.99, 7.71], [11.66, 8.92, 9.5], [8.71, 7.76, 3.63], [6.16, 0.3, 1.87], [12.51, 11.64, 6.07], [8.73, 10.76, 14.05], [13.47, 4.58, 3.38], [14.01, 9.07, 13.47], [2.7, 6.39, 13.13], [7.3, 3.28, 0.0], [6.18, 11.08, 10.74], [5.93, 2.14, 3.58]]}}, "density": {"method": "The volume that VASP's r²SCAN+rVV10 gave after the learned potential's quench.", "known_error": "It was about 4% under the measured density in 32 chalcogenide glasses and films.", "g_per_cm3": 3.65}, "thermal_conductivity": {"method": "Calculated by the harmonic theory of Allen and Feldman, in r²SCAN+rVV10 without spin, by our plane-wave PAW DFT code. That relaxed the cell's atoms again at its volume, to 0.003 eV/Å, and found its force constants by perturbation theory, at 300 eV and Γ. They were interpolated to 4×4×4 wavevectors, with the long-ranged forces of the Born charges. A mode's diffusivity sums its couplings to the others by the heat flux, and we gave that sum's delta function a Gaussian's standard deviation of 0.44 meV, which is four spacings of the lower half of the modes. The modes have Bose–Einstein statistics, and the structure is frozen at every temperature. Anharmonicity, the long free paths of sound waves, any electrons' heat and a film's interfaces are left out.", "known_error": "It usually reads low, and it failed its check on changes. For about 35 chalcogenide glasses and films at room temperature, it gave a median of about 0.75 of the measured value, and 0.6 to 1.15 for eight in ten. Most bulk selenides read about 0.7, as did Ge₂Sb₂Te₅, the best-measured film, while one laboratory's films and two Te-rich glasses mostly read high. It followed the changes among bulk Ge–Ga–Se glasses, but among like tellurides it did worse than assuming none. Other temperatures are unchecked, and many such glasses soften or crystallise below 600 K.", "at_300_k_w_per_m_k": 0.128, "along_x_y_and_z_at_300_k_w_per_m_k": [0.15, 0.113, 0.122], "by_temperature_w_per_m_k": {"100 K": 0.119, "150 K": 0.124, "200 K": 0.127, "250 K": 0.128, "300 K": 0.128, "400 K": 0.129, "500 K": 0.129, "600 K": 0.13}}, "dielectric_response": {"method": "Perturbation theory in r²SCAN+rVV10 by our DFT code, on one shifted k-point, with the ions' part from the harmonic modes at Γ. One soft mode can dominate that part in a cell.", "known_error": "These weren't checked against measurements, and defect levels in a quenched cell's gap can inflate them. In 99 chalcogenide cells the electronic constant was a median 6% above that of a method in VASP, and the static one 9%.", "electronic_dielectric_constant": 6.61, "static_dielectric_constant": 8.4, "mean_born_charges_e": {"As": 1.63, "S": -0.8, "Se": -0.26}}, "run_times": ["r²SCAN+rVV10 relaxation, perturbation theory with a field and Allen–Feldman sums in our DFT code (100 atoms): 828 s on 16 vCPUs (AMD EPYC)."]}